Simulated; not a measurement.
{"formula": "Ru2TiSn", "space_group": "Fm-3m", "property": "elastic stiffness", "method": {"name": "r²SCAN, from the stresses under strains of about 1% with the atoms relaxed, at 0 K", "program": "dft", "known_error": "In our tests of r²SCAN on semiconductors and insulators without moments, the bulk modulus was typically 6% from the measured one (167 crystals), and the shear modulus 4%, mostly too high (57)."}, "notes": ["The constants are the independent ones, in Voigt's notation.", "The first three moduli are a polycrystal's, as Hill's means of Reuss's and Voigt's bounds, and they give the sound speeds and the Debye temperature. The hydrostatic bulk modulus is a single crystal's, in the limit of zero pressure. The minimum conductivity is Cahill's estimate of what vibrations alone would carry in the same solid fully disordered, at high temperature, and isn't the crystal's.", "An elastically stable crystal can still have unstable vibrations.", "The values leave out spin–orbit coupling.", "The remaining notes are on the crystal's structure and ground state.", "The ground state's two gaps alone don't show whether spin–orbit coupling has inverted the bands.", "In an intermetallic compound, boride, carbide or silicide of a transition metal, the gap in r²SCAN can be too wide as well as too narrow."], "values": {"bulk_modulus_GPa": 225, "shear_modulus_GPa": 123, "young_modulus_GPa": 312, "poisson_ratio": 0.27, "elastically_stable": true, "elastic_constants_GPa": {"C11": 391, "C12": 142, "C44": 122}, "density_g_per_cm3": 10.0, "hydrostatic_bulk_modulus_GPa": 225, "bulk_modulus_bounds_GPa": [225, 225], "shear_modulus_bounds_GPa": [123, 123], "universal_anisotropy_index": 0.0, "bulk_over_shear_modulus": 1.83, "young_moduli_along_x_y_z_GPa": [315, 315, 315], "linear_compressibilities_along_x_y_z_per_TPa": [1.48, 1.48, 1.48], "longitudinal_sound_speed_km_per_s": 6.23, "transverse_sound_speed_km_per_s": 3.5, "mean_sound_speed_km_per_s": 3.9, "debye_temperature_K": 468, "minimum_lattice_thermal_conductivity_W_per_m_K": 1.2}, "structure": {"cell": {"a": 6.252}, "sites": [["Ru", "8c", 0.25, 0.25, 0.25], ["Ti", "4a", 0, 0, 0], ["Sn", "4b", 0.5, 0.5, 0.5]], "relaxed_in": "r²SCAN", "starting_structure": "a calculated one from the Materials Cloud three-dimensional crystals database, as copied in the data set Massive Atomic Diversity"}, "ground_state": {"method": "r²SCAN", "program": "dft", "energy_above_hull_meV_per_atom": 0, "magnetic_order": "none"}, "run_times": {"this_property": ["r²SCAN relaxation in a fixed cell for the elastic constants (4 atoms, 17×17×17 k-mesh, 3 steps): 14 s on one H100 GPU.", "r²SCAN relaxation in a fixed cell for the elastic constants (4 atoms, 17×17×17 k-mesh, 3 steps): 23 s on 16 vCPUs (AMD EPYC).", "Together these used 6.1 vCPU-minutes and 14 s of an H100."]}}